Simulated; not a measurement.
{"material": "amorphous La₀.₇B₀.₃O₁.₅ on Si", "family": "amorphous insulators on silicon, germanium and other cubic channels", "design": {"channel": "Si", "host": "La", "guest": "B", "share": 0.3, "nitrogen": 0}, "what": "one cell of amorphous La₀.₇B₀.₃O₁.₅", "formula": "La28B12O60", "method": "Quenched from the melt with the learned potential PET-MAD, which also gave the vibrations, and relaxed with its cell in r²SCAN (our DFT code). The gap with vibrations is from one snapshot, so its difference from the gap at rest is noisy. A gap is at Γ. It passes over one filled level for every 20 anions, and up to as many empty ones that are spread over fewer than ten atoms. The optical permittivity is from r²SCAN in VASP.", "check_against_measurements": {"summary": "This method failed its check, against internal photoemission from one group on 12 channels and photoemission from seven groups on silicon. Between channels, a change in the insulator's conduction edge over the channel's valence edge was 0.68 eV off (root mean square), where 0.5 was allowed and predicting no change gives 0.70. A change of insulator was 0.69 eV off for electrons, against 0.64, and 0.87 for holes, against 0.92. Without silica, both were about twice as far off as predicting no change. Against internal photoemission, the conduction edges of insulators other than silica lay 0.5 eV too low on silicon, on average, and 0.5 eV too high on germanium. Barriers for holes were 0.7 eV too high on average, and Al₂O₃'s and HfO₂'s on silicon 0.9 to 2.3 eV too high. Nine of the alloy channels weren't compared, SiGe among them. The channel's gap, which the barrier for electrons subtracts, is unchecked, as are the density, the permittivity and the bonds.", "properties": {}}, "caveats": ["By our own rule, a cell is partly crystallised if its cations' strongest Bragg peak is over half a perfect crystal's. Glassy ones have 0.15 to 0.4 of it, and some lie between.", "The hybrid's gaps of these glasses can miss those of real films by about 2 eV either way. Silica's is 9.9 eV against a measured 8.9 (Afanas'ev and Stesmans, 2000)."], "quench_ps": 13.8, "partly_crystallised": false, "density_g_cm3": 5.403, "optical_permittivity_zz": 3.75, "gap_ev": {"r2scan": 4.11, "hse06": 5.202, "dielectric_dependent_pbe0": 6.099, "dielectric_dependent_pbe0_with_vibrations": 5.858}, "cations": {"B": {"anions_around": 3.083, "median_bond_angstrom": 1.383}, "La": {"anions_around": 6.964, "median_bond_angstrom": 2.487}}, "largest_force_left_ev_angstrom": 0.046, "structure_from_learned_potential": {"lattice_angstrom": [[11.552, 0.0, 0.0], [0.0, 11.552, 0.0], [0.0, 0.0, 11.552]], "sites_fractional": [["B", 0.6972, 0.3214, 0.7982], ["B", 0.6368, 0.6445, 0.6085], ["B", 0.124, 0.9762, 0.0773], ["La", 0.5227, 0.1341, 0.3955], ["La", 0.6967, 0.3669, 0.5268], ["O", 0.7799, 0.3932, 0.1461], ["O", 0.1972, 0.4426, 0.6827], ["La", 0.6357, 0.8576, 0.1388], ["O", 0.9597, 0.7914, 0.4215], ["O", 0.3256, 0.2368, 0.7738], ["O", 0.6968, 0.2605, 0.3527], ["O", 0.4246, 0.5304, 0.2821], ["O", 0.971, 0.2615, 0.2511], ["B", 0.9669, 0.6907, 0.3573], ["O", 0.1643, 0.6714, 0.5924], ["O", 0.5153, 0.4917, 0.0378], ["O", 0.1562, 0.0324, 0.8515], ["O", 0.4736, 0.0474, 0.1934], ["La", 0.9091, 0.4484, 0.2929], ["O", 0.1456, 0.1505, 0.3572], ["La", 0.2318, 0.6411, 0.3915], ["O", 0.3374, 0.218, 0.3343], ["B", 0.1558, 0.4701, 0.1142], ["O", 0.6366, 0.7256, 0.6958], ["La", 0.2633, 0.6328, 0.7858], ["O", 0.0031, 0.257, 0.9658], ["La", 0.5983, 0.0952, 0.7212], ["La", 0.0318, 0.5091, 0.6023], ["O", 0.1974, 0.5506, 0.1918], ["O", 0.7282, 0.43, 0.8372], ["O", 0.6782, 0.7473, 0.9666], ["O", 0.0151, 0.5934, 0.4103], ["O", 0.934, 0.6562, 0.7252], ["La", 0.5786, 0.5901, 0.8576], ["O", 0.3796, 0.9984, 0.4664], ["La", 0.7665, 0.8977, 0.4545], ["La", 0.8007, 0.8065, 0.8209], ["La", 0.1323, 0.2138, 0.1523], ["O", 0.9166, 0.6345, 0.9305], ["O", 0.02, 0.0316, 0.0736], ["La", 0.1517, 0.3242, 0.8342], ["O", 0.1966, 0.01, 0.1649], ["O", 0.519, 0.24, 0.1336], ["O", 0.6799, 0.9961, 0.2998], ["O", 0.1582, 0.8873, 0.0018], ["La", 0.7997, 0.1418, 0.2272], ["La", 0.3825, 0.9176, 0.9266], ["La", 0.2547, 0.0732, 0.664], ["O", 0.9307, 0.6785, 0.2459], ["O", 0.1689, 0.7903, 0.2566], ["La", 0.4354, 0.3166, 0.9487], ["O", 0.4177, 0.7185, 0.8835], ["O", 0.9157, 0.3736, 0.4943], ["B", 0.4198, 0.4683, 0.3838], ["O", 0.0061, 0.4877, 0.8168], ["O", 0.5752, 0.9956, 0.9434], ["O", 0.7486, 0.0239, 0.0546], ["O", 0.6559, 0.6928, 0.4974], ["O", 0.7565, 0.2642, 0.7121], ["La", 0.8767, 0.4159, 0.9797], ["La", 0.9548, 0.0924, 0.8634], ["La", 0.4658, 0.851, 0.5677], ["O", 0.2377, 0.2276, 0.5214], ["O", 0.3719, 0.1355, 0.0329], ["O", 0.3822, 0.764, 0.4104], ["O", 0.7553, 0.018, 0.8488], ["B", 0.683, 0.6474, 0.3831], ["La", 0.3481, 0.9085, 0.2743], ["La", 0.0408, 0.8301, 0.6388], ["La", 0.0685, 0.9537, 0.3401], ["O", 0.6083, 0.533, 0.6273], ["O", 0.2241, 0.3882, 0.0586], ["O", 0.6101, 0.9849, 0.5469], ["O", 0.0034, 0.8871, 0.8512], ["O", 0.4236, 0.9741, 0.7309], ["O", 0.2018, 0.6245, 0.9711], ["O", 0.0357, 0.471, 0.1045], ["O", 0.5096, 0.3974, 0.4159], ["O", 0.6783, 0.7305, 0.3014], ["La", 0.388, 0.3702, 0.6223], ["B", 0.1272, 0.9106, 0.8686], ["B", 0.6911, 0.0172, 0.9517], ["La", 0.0622, 0.6996, 0.0865], ["O", 0.5431, 0.2309, 0.5826], ["O", 0.8522, 0.8962, 0.6414], ["O", 0.1066, 0.9897, 0.5376], ["O", 0.4372, 0.8105, 0.1191], ["O", 0.4106, 0.4779, 0.8038], ["O", 0.9024, 0.0509, 0.3872], ["B", 0.4535, 0.1387, 0.1207], ["B", 0.9547, 0.5951, 0.8258], ["O", 0.0519, 0.1999, 0.7093], ["B", 0.2473, 0.1989, 0.4045], ["La", 0.0058, 0.1906, 0.5102], ["La", 0.3721, 0.6204, 0.0907], ["La", 0.5945, 0.4127, 0.2198], ["O", 0.6035, 0.2661, 0.8489], ["O", 0.2005, 0.839, 0.7968], ["O", 0.327, 0.4776, 0.4581], ["O", 0.7191, 0.5351, 0.3725]]}, "structure_after_r2scan": {"lattice_angstrom": [[11.966, 0.255, -0.038], [0.255, 11.506, -0.222], [-0.038, -0.222, 11.124]], "sites_fractional": [["B", 0.6803, 0.3104, 0.8459], ["B", 0.6687, 0.6583, 0.6192], ["B", 0.1323, 0.9394, 0.0618], ["La", 0.5347, 0.1339, 0.408], ["La", 0.7088, 0.3678, 0.5472], ["O", 0.7744, 0.3637, 0.142], ["O", 0.194, 0.4474, 0.679], ["La", 0.6193, 0.8624, 0.1477], ["O", 0.9412, 0.7642, 0.4347], ["O", 0.3191, 0.2368, 0.7719], ["O", 0.6899, 0.2669, 0.3605], ["O", 0.4325, 0.5572, 0.3171], ["O", 0.9776, 0.2316, 0.2519], ["B", 0.9643, 0.6787, 0.3461], ["O", 0.1519, 0.6645, 0.5705], ["O", 0.4975, 0.5115, 0.0539], ["O", 0.156, 0.0341, 0.866], ["O", 0.4503, 0.0683, 0.2146], ["La", 0.9043, 0.425, 0.2852], ["O", 0.2071, 0.1679, 0.3187], ["La", 0.2421, 0.6409, 0.3815], ["O", 0.3696, 0.269, 0.3991], ["B", 0.1533, 0.4499, 0.1031], ["O", 0.6362, 0.7438, 0.7036], ["La", 0.276, 0.6319, 0.7568], ["O", 0.9938, 0.2369, 0.9491], ["La", 0.5786, 0.0899, 0.7408], ["La", 0.0319, 0.5086, 0.5829], ["O", 0.2045, 0.5332, 0.1722], ["O", 0.6889, 0.4259, 0.8799], ["O", 0.6812, 0.7509, 0.97], ["O", 0.0172, 0.5747, 0.3748], ["O", 0.9419, 0.6577, 0.7163], ["La", 0.576, 0.6029, 0.8673], ["O", 0.3821, 0.0216, 0.4912], ["La", 0.7636, 0.9018, 0.4633], ["La", 0.8052, 0.8049, 0.8268], ["La", 0.125, 0.1879, 0.1169], ["O", 0.9095, 0.6222, 0.9224], ["O", 0.0246, 0.967, 0.0945], ["La", 0.1385, 0.3167, 0.8148], ["O", 0.216, 0.9984, 0.1171], ["O", 0.5046, 0.2551, 0.1513], ["O", 0.6716, 0.0024, 0.3064], ["O", 0.1636, 0.8535, 0.9745], ["La", 0.79, 0.1424, 0.2257], ["La", 0.3697, 0.9406, 0.9494], ["La", 0.2516, 0.0618, 0.6579], ["O", 0.9443, 0.7072, 0.23], ["O", 0.1792, 0.7805, 0.2342], ["La", 0.418, 0.3377, 0.9545], ["O", 0.4076, 0.7239, 0.8944], ["O", 0.9186, 0.3611, 0.4859], ["B", 0.4528, 0.5244, 0.4338], ["O", 0.9756, 0.467, 0.7903], ["O", 0.5687, 0.9968, 0.9613], ["O", 0.7442, 0.0092, 0.065], ["O", 0.6637, 0.6973, 0.5007], ["O", 0.7724, 0.2531, 0.7927], ["La", 0.8688, 0.3989, 0.9648], ["La", 0.9317, 0.0904, 0.8153], ["La", 0.4691, 0.847, 0.5738], ["O", 0.2174, 0.2328, 0.5229], ["O", 0.371, 0.1511, 0.0362], ["O", 0.3572, 0.7899, 0.4212], ["O", 0.7387, 0.0071, 0.8531], ["B", 0.6965, 0.6509, 0.3828], ["La", 0.3138, 0.9446, 0.3017], ["La", 0.0417, 0.8333, 0.6194], ["La", 0.0245, 0.9036, 0.2972], ["O", 0.6974, 0.5507, 0.6517], ["O", 0.2102, 0.3596, 0.039], ["O", 0.6052, 0.9814, 0.5558], ["O", 0.01, 0.8929, 0.8326], ["O", 0.419, 0.9734, 0.7423], ["O", 0.1991, 0.5984, 0.9363], ["O", 0.0359, 0.4553, 0.1], ["O", 0.5376, 0.4446, 0.4569], ["O", 0.6878, 0.7345, 0.3015], ["La", 0.3836, 0.3596, 0.6128], ["B", 0.1298, 0.9119, 0.8508], ["B", 0.6819, 0.0084, 0.9618], ["La", 0.0649, 0.6784, 0.0583], ["O", 0.5643, 0.2414, 0.6003], ["O", 0.8581, 0.9195, 0.6479], ["O", 0.1178, 0.9685, 0.4765], ["O", 0.4253, 0.833, 0.1343], ["O", 0.4247, 0.4796, 0.7906], ["O", 0.8933, 0.0387, 0.3787], ["B", 0.4417, 0.1564, 0.1349], ["B", 0.944, 0.5831, 0.8102], ["O", 0.0484, 0.1745, 0.6815], ["B", 0.2681, 0.2225, 0.4097], ["La", 0.0279, 0.1735, 0.4634], ["La", 0.3571, 0.6514, 0.0863], ["La", 0.5886, 0.4215, 0.2322], ["O", 0.5854, 0.255, 0.8731], ["O", 0.1992, 0.855, 0.7559], ["O", 0.3803, 0.5598, 0.5266], ["O", 0.7344, 0.5382, 0.3659]]}, "run_times": ["r²SCAN and HSE06 on the channel's crystal in our DFT code (8 atoms): 26 s on 16 vCPUs (Intel Xeon).", "melt, quench and vibrations of the glass with PET-MAD, 6 runs (100 atoms): 1,218 to 2,133 s each on 4 vCPUs (AMD EPYC, Intel Xeon).", "r²SCAN relaxation of the glass in our DFT code, 6 runs (100 atoms): 133 to 934 s each on 16 vCPUs (AMD EPYC, Intel Xeon).", "levels of the glass in our DFT code, once with HSE06 and twice with dielectric-dependent PBE0, 6 runs (100 atoms): 219 to 405 s each on 16 vCPUs (AMD EPYC, Intel Xeon).", "melt and quench of the insulator on the channel with PET-MAD, 10 runs (214 atoms): 681 to 6,609 s each on 16 vCPUs (AMD EPYC, Intel Xeon).", "r²SCAN relaxation of the stack in our DFT code, 10 runs (214 atoms): 120 to 670 s each on 16 vCPUs (AMD EPYC, Intel Xeon)."]}